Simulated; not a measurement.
{"formula": "Be2C", "space_group": "Fm-3m", "property": "point defect", "of": {"defect": "B on C's site"}, "method": {"name": "HSE06 supercell at one k-point, with the atoms held where r²SCAN left them after a search in PBEsol, and corrected for its size", "program": "VASP 6.6.1, with our DFT code for the band gap and the permittivities, and pydefect 0.10.1 for the correction"}, "notes": ["Charges from +1 to −1 were calculated, in a supercell of 108 atoms whose images lie 9.7 Å apart. There, at one mean-value k-point, away from Γ, VASP relaxed eight defect structures with PBEsol, and then, with r²SCAN, the best at each charge that the defect held. A relaxation stops, often at its first step in the second functional, once it is predicted to gain under 4 meV more in the first or 8 meV in the second, and that gain is counted. One that runs out of steps may have up to 50 meV left. The size correction (after Kumagai and Oba) uses a static permittivity of 14.5.", "Only the nearest neighbours are listed, so longer bonds may be left out.", "The remaining notes are on the crystal's structure and ground state.", "The gap in r²SCAN is typically 20 to 30% too narrow, by our tests."], "caution": "Some of these results are doubtful; see the notes after them.", "structure": {"cell": {"a": 4.321}, "sites": [["Be", "8c", 0.25, 0.25, 0.25], ["C", "4a", 0, 0, 0]], "relaxed_in": "r²SCAN", "starting_structure": "a measured one from the Crystallography Open Database"}, "values": {"host_band_gap_eV": 1.91, "stable_charges": [0, -1], "transition_levels": [{"charges": "0/-1", "above_valence_band_eV": null, "below_conduction_band_eV": null}]}, "ground_state": {"method": "r²SCAN", "program": "our DFT code", "energy_above_hull_meV_per_atom": 0, "magnetic_order": "none"}, "notes_on_the_results": {"notes": ["VASP then ran HSE06 on two of the defect's structures and on the perfect cell, with the atoms held. Those are the states that were stable in r²SCAN or might become so, and the hybrid hasn't tested any other charge. The valence-band top is the perfect cell's highest level, moved by r²SCAN's step from its k-point to the true top, and the gap of 1.9 eV is HSE06's by our DFT code.", "A carrier is widely spread in the hybrid. In so small a cell its exchange with itself and the size correction then make its level too deep, so that isn't settled. In our tests such acceptors came out 0.15 to 0.35 eV deeper than measured.", "As the Fermi level rises through the gap, the defect's charge goes from 0 to −1. (0/−1) isn't settled, and came out 0.34 eV above the valence-band top and 1.58 eV below the conduction-band bottom. No positive state was found to be stable in the gap.", "Counting from the valence-band top, the study from r²SCAN's energies, in the same gap, has (0/−1) shallow, about 0.048 eV from the valence-band top by a hydrogen-like model.", "At a charge of −1, it has 8 Be at 1.87 Å, where C had 8 Be at 1.87 Å. At a charge of 0, with one unpaired electron, it has 8 Be at 1.88 Å, where C had 8 Be at 1.87 Å.", "At a charge of 0 a carrier has a wide orbital, which in so small a cell gains up to 0.18 eV too much by exchange with itself, so it may be bound that much less."], "on_the_method": {"known_error": "Only two deep acceptors' levels were checked, which were 0.06 and 0.13 eV deeper than measured."}}, "run_times": {"this_property": ["Our DFT code, r²SCAN single point (3 atoms, 432 k-points): 4 s on 4 vCPUs (AMD EPYC).", "Our DFT code, HSE06 single point with band energies (3 atoms, 432 k-points, bands at 1 k-point): 5 s on 16 vCPUs (AMD EPYC).", "Our DFT code, r²SCAN single point with band energies (3 atoms, 10×10×10 k-mesh, bands at 4 k-points): 4 s on 4 vCPUs (AMD EPYC).", "Our DFT code, r²SCAN DFPT Γ-point phonons, permittivity and Born charges with their ground state (3 atoms, 432 k-points, further k-points of its own for the field's response): 6 s on 4 vCPUs (AMD EPYC).", "pydefect, finite-size charge corrections, 8 runs: 2 to 3 s each on 4 vCPUs, summing to 17 s.", "Its runs, timed or not, include those on the perfect crystal, and the semilocal search for the defect's structures."]}}